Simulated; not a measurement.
{"formula": "Mg0.104Zn0.896Se", "space_group": "P6_3mc", "property": "random alloy", "of": {"alloy": "Mg1-xZnxSe", "x": 0.896}, "method": {"name": "r²SCAN+rVV10 on a special quasirandom cell of 96 atoms, at 0 K and without the entropy of mixing; the gap is HSE06's without spin–orbit coupling, self-consistent on one k-point, plus what a dense mesh adds in the end members, and with degenerate band edges averaged", "program": "The DFT code, and icet 4.0 for the arrangement", "known_error": "In our tests on 14 alloys of tetrahedral semiconductors, the gap (with spin–orbit coupling, where that was calculated) was on average 0.2 eV narrower than the measured one (mostly at low temperature); outside the nitrides the bowing was on average 0.1 eV off, and usually too small; and six alloys' interaction parameters lay on average 0.03 eV from those fitted to phase diagrams, usually above."}, "notes": ["The gap with spin–orbit coupling is HSE06's, less the 0.12 eV that the coupling takes from the end members' gaps in r²SCAN+rVV10, in proportion.", "The distances are means over each shared site's 4 nearest atoms.", "The formation energy is relative to hcp Mg, hcp Zn and trigonal Se.", "Our list of phases has no other structure of this formula, so none was compared."], "structure": {"cell": {"a": 4.003, "c": 6.576}, "sites": [[{"Mg": 0.104, "Zn": 0.896}, "2b", "1/3", "2/3", 0], ["Se", "2b", "1/3", "2/3", 0.374]], "relaxed_in": "r²SCAN+rVV10", "starting_structure": "one between the relaxed MgSe and ZnSe, both begun in the structure of MgSe, which is a calculated one from the Materials Project"}, "values": {"band_gap_eV": 2.61, "band_gap_with_spin_orbit_eV": 2.49, "gap_type": "direct", "valence_top_at": "Γ", "conduction_bottom_at": "Γ", "bowing_at_this_x_eV": 0.31, "end_members_gaps_in_this_structure_eV": {"MgSe": 3.68, "ZnSe": 2.52}, "mixing_energy_meV_per_atom": 5.4, "interaction_parameter_eV_per_shared_site": 0.116, "formation_energy_eV_per_atom": -0.884, "density_g_per_cm3": 5.1, "volume_Å3_per_atom": 22.81, "volume_above_vegards_law_percent": 0.0, "mean_nearest_neighbour_distances_Å": {"Mg–Se": 2.54, "Zn–Se": 2.45}}, "ground_state": {"method": "r²SCAN+rVV10", "program": "dft", "energy_above_hull_meV_per_atom": 11}, "notes_on_the_results": {"notes": ["Among measured and predicted phases the hull is of ZnSe (F-43m) and MgSe (Fm-3m), and lies 6 meV per atom below the end members in this structure, from which the mixing energy is taken.", "The structure is the supercell's average, in MgSe's symmetry, and the atoms lie up to 0.12 Å from its sites. A learned potential took the relaxation's first steps, and DFT finished it."]}, "run_times": {"this_property": ["r²SCAN+rVV10 single point, 6 runs (4 atoms): from 5 s (144 k-points, spin-polarised) to 19 s (486 k-points) on 4 vCPUs, summing to 54 s.", "r²SCAN+rVV10 relaxation, 2 runs (4 atoms, 144 k-points, 4 steps): 5 to 7 s each on 4 vCPUs (AMD EPYC).", "r²SCAN+rVV10 relaxation (96 atoms, 2×2×2 k-mesh, 3 steps): 3.0 min on 16 vCPUs (AMD EPYC).", "r²SCAN+rVV10 single point with band energies, 6 runs (4 atoms): from 5 s (144 k-points, bands at 3 k-points) to 9 s (144 k-points, bands at 88 k-points) on 4 vCPUs, summing to 40 s.", "r²SCAN+rVV10 single point with band energies (96 atoms, 1 k-point, bands at 1 k-point): 46 s on 16 vCPUs (AMD EPYC).", "The learned potential PET-MAD, first guess at the structure, which DFT may not use (4 atoms): 16 s on 4 vCPUs (AMD EPYC).", "The learned potential PET-MAD, relaxations of the shaken end members, with the choice of their supercell (96 atoms): 31 s on 4 vCPUs (Intel Xeon).", "HSE06 single point with band energies, 4 runs (4 atoms, bands at 2 k-points): from 12 s (24 k-points) to 16 s (144 k-points) on 16 vCPUs (AMD EPYC), summing to 54 s.", "icet and the learned potential PET-MAD, search for a special quasirandom structure, and its relaxation to start DFT from (96 atoms): 38 s on 4 vCPUs (Intel Xeon).", "r²SCAN+rVV10+SOC single point with band energies, 2 runs (4 atoms, 24 k-points, bands at 2 k-points): 10 to 11 s each on 4 vCPUs (AMD EPYC).", "HSE06 single point with unfolded bands (96 atoms, 1 k-point, bands at 1 k-point): 16 min on 32 vCPUs (AMD EPYC).", "Together these used 9.8 vCPU-hours.", "Its runs, timed or not, include those on its pure end members."]}}